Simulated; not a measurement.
{"material": "amorphous GaNdO₃ on InGaAs₂", "family": "amorphous insulators on silicon, germanium and other cubic channels", "design": {"channel": "InGaAs2", "host": "Ga", "guest": "Nd", "share": 0.5, "nitrogen": 0}, "what": "band alignment of amorphous GaNdO₃ and InGaAs₂(001), as the mean of 10 stacks", "method": "A stack is periodic, with two abrupt interfaces on InGaAs₂(001), and has no native oxide, interlayer, hydrogen or fixed charge. Both of the channel's faces end in Ga and In. The insulator has just enough extra anions to take the electrons of the faces' cut bonds. The channel is an unstrained, ordered cell of eight atoms, and not a random alloy. The insulator was melted and quenched between the faces by the learned potential PET-MAD, with every mass set to 25 u, under restraints that keep the channel whole, its back bonds free of anions, the anions apart and the film unpolarised. Then r²SCAN relaxed it for up to about eight steps at one k-point, with the channel's inner planes held, and lined up the two sides by the potentials at their atoms. The insulator's edges are medians over 6 cells of the glass alone, which PET-MAD quenched and r²SCAN relaxed. They are from PBE0 with 1/ε∞ of exact exchange, in one snapshot of PET-MAD's zero-point and 300 K vibrations. The channel's edges are HSE06's at r²SCAN's lattice, with the valence edge raised as spin–orbit coupling raises r²SCAN's. The code is our DFT code, but for the channel's lattice and spin–orbit shift and the glass's ε∞, which are VASP's. The optical permittivity is from r²SCAN in VASP.", "check_against_measurements": {"summary": "This method failed its check, against internal photoemission from one group on 12 channels and photoemission from seven groups on silicon. Between channels, a change in the insulator's conduction edge over the channel's valence edge was 0.68 eV off (root mean square), where 0.5 was allowed and predicting no change gives 0.70. A change of insulator was 0.69 eV off for electrons, against 0.64, and 0.87 for holes, against 0.92. Without silica, both were about twice as far off as predicting no change. Against internal photoemission, the conduction edges of insulators other than silica lay 0.5 eV too low on silicon, on average, and 0.5 eV too high on germanium. Barriers for holes were 0.7 eV too high on average, and Al₂O₃'s and HfO₂'s on silicon 0.9 to 2.3 eV too high. Nine of the alloy channels weren't compared, SiGe among them. The channel's gap, which the barrier for electrons subtracts, is unchecked, as are the density, the permittivity and the bonds.", "properties": {}}, "known_limit": "Where our DFT code holds a lanthanide's 4f shell in the core, it uses pslibrary's PAW files with an added f projector. That projector was set by agreement with VASP, so a repeat in VASP isn't wholly independent.", "caveats": ["The potential feels no long-range field, and it sets where the ions near the interface end up, and so the interface's dipole. Melting eight pairs again in r²SCAN moved their mean barriers by up to 0.7 eV, and the standard errors leave that out.", "A stack has a gap if r²SCAN gives it over 0.3 eV at its one k-point. The others are averaged in, and the mean is unsound if they are the majority.", "The learned potential treated Nd as La. DFT has Nd with its 4f shell in the core, so the edges leave out any 4f levels.", "By our own rule, a cell is partly crystallised if its cations' strongest Bragg peak is over half a perfect crystal's. Glassy ones have 0.15 to 0.4 of it, and some lie between.", "The hybrid's gaps of these glasses can miss those of real films by about 2 eV either way. Silica's is 9.9 eV against a measured 8.9 (Afanas'ev and Stesmans, 2000)."], "percent_of_stacks_with_a_gap": 100.0, "channel_gap_ev": 0.52, "values": {"electron_barrier_ev": 2.08, "hole_barrier_ev": 2.563, "insulator_gap_ev": 5.163, "density_g_cm3": 6.0, "optical_permittivity": 3.758}, "standard_errors_of_sampling": {"electron_barrier_ev": 0.106, "hole_barrier_ev": 0.104, "insulator_gap_ev": 0.058, "density_g_cm3": 0.068, "optical_permittivity": 0.038}, "standard_deviation_between_stacks_ev": 0.315, "with_the_glass_edges_from": {"r2scan": {"electron_barrier_ev": 1.449, "hole_barrier_ev": 1.494}, "hse06": {"electron_barrier_ev": 1.77, "hole_barrier_ev": 2.181}, "dielectric_dependent_pbe0_at_rest": {"electron_barrier_ev": 2.143, "hole_barrier_ev": 2.672}}, "partly_crystallised_but_counted_with_the_rest": {"stacks": "0 of 10", "cells_of_the_glass": "0 of 6"}, "definitions": "The barrier for holes is the channel's valence edge less the insulator's, and that for electrons is the insulator's conduction edge less the channel's. By our own rule, the glass's valence edge passes over one filled level for every 20 anions, which in oxides usually puts it 0.2 to 0.7 eV under the highest, and with nitrogen can put it further. Its conduction edge passes over up to as many empty levels that are spread over fewer than ten atoms.", "run_times": ["r²SCAN and HSE06 on the channel's crystal in our DFT code (8 atoms): 279 s on 16 vCPUs (AMD EPYC).", "melt, quench and vibrations of the glass with PET-MAD, 6 runs (105 atoms): 993 to 2,172 s each on 4 vCPUs (AMD EPYC, Intel Xeon).", "r²SCAN relaxation of the glass in our DFT code, 6 runs (105 atoms): 308 to 794 s each on 16 vCPUs (AMD EPYC, Intel Xeon).", "levels of the glass in our DFT code, once with HSE06 and twice with dielectric-dependent PBE0, 6 runs (105 atoms): 303 to 572 s each on 16 vCPUs (AMD EPYC, Intel Xeon).", "melt and quench of the insulator on the channel with PET-MAD, 10 runs (245 atoms): 1,145 to 1,378 s each on 16 vCPUs (AMD EPYC).", "r²SCAN relaxation of the stack in our DFT code, 10 runs (245 atoms): 418 to 848 s each on 16 vCPUs (AMD EPYC, Intel Xeon)."]}